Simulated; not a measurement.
{"material": "amorphous W₆₂Ni₁₄Nb₁₃Mo₁₁", "nominal_atomic_percent": {"Mo": 11.0, "Nb": 13.0, "Ni": 14.0, "W": 62.0}, "how_its_cells_were_made": "The learned potential PET-MAD-S 1.6 cooled 6 melts of about 100 atoms (starting temperature 2700 to 3200 K) at 21 to 68 K/ps, with its pressure corrected to DFT's, to 45% of their starting temperature, and then to 300 K in a few ps. VASP, in r²SCAN at one k-point, without spin, then relaxed each glass's atoms and volume at 0 K. So fast a quench leaves more disorder than a real glass has, and the composition may really crystallise or unmix.", "cell": "Number 2 of 5. One cell's values scatter about the glass's.", "atoms_in_the_cell": {"Mo": 11, "Nb": 14, "Ni": 14, "W": 63}, "structure": {"method": "A learned potential's quench, relaxed in r²SCAN by VASP.", "cubic_cell_side_angstrom": 11.742, "positions_angstrom": {"Mo": [[7.43, 1.68, 3.2], [6.72, 5.64, 7.99], [7.82, 7.82, 6.49], [3.63, 9.07, 7.13], [1.39, 8.17, 8.39], [4.11, 2.97, 0.01], [11.57, 7.08, 1.15], [5.02, 0.59, 1.05], [7.0, 10.9, 3.14], [4.33, 10.36, 3.13], [0.92, 0.9, 5.99]], "Nb": [[5.59, 1.02, 5.14], [0.96, 11.34, 3.63], [10.47, 1.92, 4.18], [7.39, 5.71, 4.98], [11.41, 4.05, 9.09], [0.97, 9.22, 5.77], [5.93, 5.18, 2.23], [3.41, 2.76, 5.05], [5.95, 1.52, 9.94], [2.65, 3.45, 2.07], [9.07, 9.23, 1.41], [6.46, 8.05, 3.56], [2.53, 6.56, 6.32], [4.21, 5.6, 4.14]], "Ni": [[10.02, 7.2, 5.23], [5.5, 10.78, 10.55], [5.97, 3.62, 4.79], [9.69, 9.37, 9.88], [1.8, 5.74, 8.88], [7.09, 7.37, 1.17], [4.9, 8.31, 11.08], [4.95, 2.75, 2.81], [8.29, 2.68, 10.81], [1.21, 2.05, 3.46], [7.25, 0.83, 7.4], [8.27, 3.99, 3.09], [8.82, 5.05, 9.84], [3.44, 0.93, 3.43]], "W": [[7.58, 0.14, 0.49], [0.49, 6.71, 4.07], [7.49, 9.26, 10.79], [4.09, 5.74, 11.52], [10.58, 10.82, 5.59], [3.37, 9.62, 9.68], [5.13, 11.29, 7.98], [1.85, 8.68, 2.53], [5.9, 2.87, 7.46], [10.97, 3.33, 6.55], [6.6, 6.55, 10.58], [9.39, 5.47, 7.26], [9.76, 11.45, 2.76], [11.13, 10.92, 8.57], [2.21, 7.61, 11.33], [11.67, 1.4, 1.38], [6.01, 8.73, 8.6], [11.29, 6.67, 9.81], [8.2, 2.94, 5.79], [9.34, 6.61, 2.68], [2.05, 11.09, 7.96], [10.49, 8.43, 7.49], [5.28, 7.25, 6.23], [4.31, 4.74, 7.05], [1.5, 5.1, 11.41], [10.53, 1.67, 10.3], [3.53, 8.38, 4.47], [8.42, 3.01, 8.41], [9.31, 7.05, 11.56], [1.82, 3.83, 7.13], [3.15, 3.59, 9.44], [1.01, 11.66, 10.75], [3.4, 0.69, 10.21], [9.34, 2.26, 1.36], [5.93, 9.97, 5.69], [4.33, 7.64, 1.76], [8.08, 4.88, 0.62], [0.97, 1.68, 8.55], [10.99, 8.94, 3.43], [4.14, 6.74, 8.99], [8.53, 7.42, 9.0], [2.28, 6.06, 2.23], [8.4, 0.08, 9.53], [6.63, 2.74, 0.92], [3.57, 1.64, 7.54], [11.66, 4.27, 2.27], [8.28, 0.19, 5.24], [1.13, 4.23, 4.61], [0.24, 9.14, 10.5], [10.57, 4.29, 11.66], [0.07, 6.09, 6.84], [6.15, 4.12, 10.24], [2.45, 0.73, 1.26], [5.95, 9.68, 1.16], [9.89, 1.08, 7.3], [3.32, 11.21, 5.52], [3.23, 10.09, 0.47], [10.08, 11.29, 11.59], [10.12, 4.85, 4.56], [8.66, 9.27, 4.55], [1.31, 2.58, 11.18], [0.29, 10.17, 1.22], [8.25, 10.11, 7.54]]}}, "density": {"method": "The volume that VASP's r²SCAN gave after the learned potential's quench.", "known_error": "Against 31 measured amorphous metals it was 3% high on average, and its root-mean-square error in a change was 9%.", "g_per_cm3": 15.1}, "resistivity": {"method": "Calculated by the Kubo–Greenwood formula, in r²SCAN without spin, by our plane-wave PAW DFT code, at 500 eV on a shifted 3×3×3 mesh. The formula's delta function is broadened to a half-width of 0.1 eV at 1/e of its height. The conductivity is averaged over the axes. The structure is VASP's relaxed one, with no thermal motion, so the temperature enters only by the Fermi function. Spin–orbit coupling, localisation beyond the cell, and a real sample's impurities, voids and surfaces are left out.", "known_error": "It narrowly missed our bar on 93 measured amorphous metals with under 40% of Mn, Fe and Co. It was about 10% low on average, and the root-mean-square error of the logarithm was 26% (32% among films), against 53% for one constant. By a split made afterwards, the 71 that are based on transition metals give 21% against 28%, with 83% of clearly different pairs in the right order, where our bar is 85%. All ten that measure over 300 µΩ cm came out at 0.4 to 0.7 of that. Only one of the 93 held nitrogen, and none was a boride or phosphide of an early transition metal.", "at_300_k_microohm_cm": 130.0, "at_other_broadenings_microohm_cm": {"0.05 eV": 128.0, "0.2 eV": 132.0, "0.4 eV": 126.0}, "notes_on_the_results": {"cautions": ["Among the checked alloys that were calculated at 100 to 200 µΩ cm, one constant did as well as this method (22%), so a small difference from another such alloy may not be real."]}}, "density_of_states": {"method": "Our sums over the same levels, in r²SCAN without spin, by our plane-wave PAW DFT code, each broadened by exp(−x²/s²) with s = 0.15 eV, and counting both spins.", "known_error": "It wasn't checked against measurements. A measured Sommerfeld coefficient is larger than the bare one, by the electrons' coupling to vibrations and spins.", "at_the_fermi_level_per_ev_and_atom": 0.79}, "run_times": ["r²SCAN ground state and Kubo–Greenwood sums in our DFT code (102 atoms): 368 s on 16 vCPUs (AMD EPYC)."]}